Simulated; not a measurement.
{"material": "amorphous SiO₂/largely crystalline HfO₂ with an oxide layer of P, at 3.6×10¹⁴ cations/cm²", "family": "thinner and thicker dipole layers between amorphous silica and largely crystalline hafnia", "design": {"dopant": "P", "codopant": null, "share": 50, "cations": 4}, "added_cations_1e14_per_cm2": {"P": 3.63}, "method": "Learned potentials made this structure. NEP89 quenched the two films, and PET-MAD relaxed them, and then, with every mass set to 25 u, melted the middle of the stack at 5000 K, held it at 3200 K for 4.5 ps, cooled it to 1400 K in 9 ps and then to 100 K, and relaxed it. r²SCAN at 500 eV (PAW, Γ point, dipole correction) then relaxed it for up to 12 steps, towards 0.12 eV/Å. Atoms tagged 0 stayed where the potentials put them, and those tagged 2 moved as one body. The undoped stacks' and crystalline oxides' values were calculated beforehand in the DFT code, with the same PAW files. A threshold shift is the vacuum step of a blank, which is the same stack with a layer of HfO₂, less this stack's. In trials with P alone, at eight cations a cell, no chain of bonds joined the silica to the hafnia in 3 of 16 cells. The shift of such a cell is that of two separate faces with the oxide between them, and not of a bonded gate stack. The blank's layer has as many cations as this one. What HSE06 adds to the blank is taken from a blank with eight. No cell was tested for whether bonds still join the silica to the hafnia.", "check_against_measurements": "At this dose the method failed its check. With La, Al and Y, mean shifts from the blank were 0.165 V off, where predicting no shift gives 0.166, though the three came out in the measured order. From the stack with no layer, which wasn't the check's zero, they were 0.05 V off. The measured values were interpolated or scaled from other doses, and the other elements and quantities are unchecked at this one. No measured shift was compared for P.", "limits": "There is no silicon channel, gate metal or fixed charge, and the layer was put at the interface by hand. The potentials have no explicit long-range electrostatics. PET-MAD's energies favour large dipoles more than r²SCAN's do, so it probably exaggerates differences between layers. The slab's free faces can set its gap. The melt's height is fixed by an assumed volume for each oxide, which the added thickness mostly repeats.", "note": "This is one small glass. Its step scatters from glass to glass by 0.6 to 1.2 V, depending on the layer, so only the mean of many is a prediction. A state's shares are as the DFT code divides it among the atoms, and another division would give other shares.", "zero_of_the_shifts": "The blank only adds HfO₂ to HfO₂, which should shift nothing, yet its vacuum step lies 0.21 ± 0.05 V from that of the stack with no layer, for an unknown cause. So the zero of these shifts is unsure by about that much, and those from the blank were mostly more negative than the measured ones.", "threshold_shift_of_all_cells_V": {"mean": -0.43, "standard_error": 0.091, "cells": 123, "mean_from_the_stack_with_no_layer": -0.207}, "r2SCAN": {"vacuum_step_hafnia_less_silica_eV": -1.109, "slab_gap_eV": 3.951, "highest_filled_state_shares": {"O": 0.94, "Si": 0.0, "Hf": 0.01, "P": 0.05}, "lowest_empty_state_shares": {"O": 0.38, "Si": 0.0, "Hf": 0.61, "P": 0.0}, "threshold_shift_V": 0.302, "largest_force_left_eV_per_angstrom": 0.055, "dopants": {"P": {"effective_coordination_number": 3.92, "oxygen_bond_angstrom": 1.539, "share_of_its_oxygens_on_Si": 0.0, "share_of_its_oxygens_on_Hf": 0.88}}, "Si_O_Si_bridges": 48, "oxygens_on_one_Si": 0, "O_O_bonds": 0}, "HSE06_on_that_structure": {"vacuum_step_hafnia_less_silica_eV": -1.181, "slab_gap_eV": 5.071}, "structure_from_the_learned_potentials": {"cell_angstrom": [10.5, 10.5, 29.0], "elements": "O Si Si O O Si Si O O Si O O Si O O O O O Si O O O O O O O O O Si O O Si O O O Si Si O O O Si O O O Si O O Si O O Si Si Si O Si O O O O Si O O Si Si Si O Si Si O O O O Hf Hf O Hf Hf O O O Hf Hf O O O O O O O O O O Hf O O O Hf Hf Hf O O O O O O Hf O Hf O O O O O O O O O Hf Hf Hf O O O Hf O O O Hf O O Hf Hf Hf O O Hf O O Hf O O Hf O Hf P O O O P O O O P O O P O O", "tags": "10001011111010010011000010101010111011110000100001011100011010100010011012111211221212221212222112122111222112121122222121111112121121222211112211111111111111", "positions_angstrom": [[10.243, 0.064, 10.242], [2.773, 7.508, 6.336], [5.548, 6.995, 7.14], [3.584, 1.217, 8.081], [2.568, 1.408, 10.43], [3.217, 6.475, 8.847], [10.387, 5.017, 10.851], [2.862, 2.848, 12.544], [4.396, 10.095, 10.195], [4.591, 9.792, 11.802], [8.251, 2.532, 9.447], [2.497, 7.604, 7.936], [2.416, 1.354, 12.05], [8.548, 8.969, 6.178], [0.393, 4.509, 6.915], [9.86, 9.134, 15.793], [6.854, 7.806, 7.652], [10.115, 5.268, 9.278], [3.939, 1.056, 9.628], [4.467, 8.2, 12.096], [9.142, 8.653, 8.749], [6.147, 5.694, 6.379], [2.276, 0.732, 5.949], [8.913, 0.657, 7.716], [1.368, 4.42, 11.13], [10.33, 0.14, 5.571], [0.878, 0.972, 12.434], [8.212, 4.478, 7.622], [10.193, 10.495, 11.879], [4.796, 1.503, 5.799], [9.205, 4.039, 11.389], [2.027, 4.667, 6.869], [3.068, 6.79, 10.383], [8.701, 0.301, 12.443], [5.15, 2.072, 10.022], [0.05, 9.358, 9.169], [5.315, 3.682, 9.804], [3.444, 0.186, 12.581], [6.06, 10.323, 12.267], [1.969, 7.673, 12.491], [6.69, 4.342, 7.079], [7.545, 0.778, 5.455], [4.416, 7.71, 6.184], [2.776, 3.269, 6.459], [7.318, 0.614, 11.638], [5.593, 3.934, 8.222], [2.401, 5.958, 5.901], [9.656, 5.201, 7.73], [9.346, 6.672, 7.12], [7.256, 2.218, 11.85], [8.824, 0.057, 6.184], [2.891, 4.246, 11.69], [0.612, 7.799, 11.636], [0.849, 8.278, 10.088], [1.202, 10.078, 6.276], [2.55, 5.073, 8.357], [4.798, 6.534, 8.501], [10.273, 6.424, 11.636], [3.942, 4.225, 10.439], [6.364, 1.635, 6.212], [6.622, 4.302, 10.546], [6.475, 1.238, 7.794], [7.877, 3.316, 10.837], [3.366, 1.736, 6.566], [7.773, 1.135, 8.778], [0.888, 9.844, 7.867], [3.344, 7.034, 11.953], [8.456, 7.984, 7.444], [6.737, 3.186, 5.967], [3.414, 5.524, 12.572], [7.428, 0.194, 10.058], [1.851, 8.677, 5.683], [4.889, 3.433, 19.471], [4.601, 2.162, 23.119], [6.409, 0.631, 16.054], [6.256, 0.59, 18.023], [0.882, 10.319, 19.098], [2.85, 1.014, 23.543], [1.762, 8.477, 15.595], [0.823, 8.71, 17.861], [2.848, 10.08, 22.016], [6.353, 10.078, 22.014], [10.34, 8.978, 12.397], [4.6, 3.415, 21.537], [3.58, 7.561, 17.476], [6.353, 8.705, 23.484], [9.851, 8.704, 23.495], [8.112, 8.667, 21.532], [6.36, 9.915, 19.865], [2.848, 6.266, 23.544], [6.398, 6.877, 16.356], [4.601, 0.69, 21.728], [9.848, 4.824, 22.02], [8.1, 5.943, 21.724], [6.352, 1.013, 23.542], [4.754, 9.728, 17.816], [7.95, 8.649, 19.403], [4.6, 7.413, 23.116], [2.997, 5.826, 18.317], [1.092, 8.667, 21.532], [8.103, 3.417, 21.535], [9.155, 1.445, 15.578], [6.146, 7.444, 19.317], [2.088, 1.613, 18.815], [1.1, 0.694, 21.727], [2.847, 4.826, 22.022], [4.599, 5.94, 21.729], [0.993, 3.371, 19.35], [6.468, 4.641, 19.907], [6.352, 3.455, 23.49], [2.932, 4.178, 19.81], [8.103, 0.694, 21.724], [9.756, 4.614, 19.769], [8.551, 6.909, 18.516], [1.099, 3.415, 21.54], [2.846, 8.706, 23.484], [6.35, 6.265, 23.543], [8.103, 2.16, 23.118], [6.35, 4.827, 22.019], [6.578, 5.935, 18.088], [4.602, 8.665, 21.532], [10.04, 2.056, 19.788], [4.791, 4.895, 18.005], [8.024, 10.082, 15.662], [6.02, 6.423, 13.885], [7.75, 9.595, 17.619], [9.666, 9.747, 19.888], [8.102, 7.413, 23.115], [2.842, 0.65, 16.565], [9.846, 3.452, 23.494], [9.721, 5.486, 17.77], [3.576, 9.139, 16.264], [1.097, 7.414, 23.117], [1.125, 5.196, 18.267], [9.847, 6.261, 23.545], [9.851, 10.075, 22.018], [9.85, 1.01, 23.545], [1.098, 5.941, 21.729], [4.329, 8.507, 19.439], [6.44, 2.115, 19.471], [3.175, 6.912, 19.863], [8.28, 3.084, 19.458], [2.85, 3.455, 23.495], [1.1, 2.16, 23.122], [9.587, 1.797, 16.99], [0.014, 6.815, 16.422], [8.272, 1.716, 17.858], [7.277, 8.526, 14.701], [6.147, 7.462, 14.901], [0.072, 0.731, 17.46], [7.957, 4.455, 17.781], [4.434, 1.921, 18.045], [0.46, 8.296, 16.388], [10.198, 3.204, 17.302], [2.538, 3.222, 17.054], [2.959, 1.858, 17.487], [2.764, 9.808, 19.854], [4.855, 8.39, 15.028]]}, "structure_after_r2SCAN": {"cell_angstrom": [10.5, 10.5, 29.0], "elements": "O Si Si O O Si Si O O Si O O Si O O O O O Si O O O O O O O O O Si O O Si O O O Si Si O O O Si O O O Si O O Si O O Si Si Si O Si O O O O Si O O Si Si Si O Si Si O O O O Hf Hf O Hf Hf O O O Hf Hf O O O O O O O O O O Hf O O O Hf Hf Hf O O O O O O Hf O Hf O O O O O O O O O Hf Hf Hf O O O Hf O O O Hf O O Hf Hf Hf O O Hf O O Hf O O Hf O Hf P O O O P O O O P O O P O O", "tags": "10001011111010010011000010101010111011110000100001011100011010100010011012111211221212221212222112122111222112121122222121111112121121222211112211111111111111", "positions_angstrom": [[10.257, 0.08, 10.234], [2.773, 7.508, 6.336], [5.548, 6.995, 7.14], [3.584, 1.217, 8.081], [2.584, 1.412, 10.44], [3.217, 6.475, 8.847], [10.373, 5.015, 10.852], [2.872, 2.865, 12.552], [4.409, 10.1, 10.176], [4.616, 9.794, 11.776], [8.233, 2.536, 9.447], [2.497, 7.604, 7.936], [2.454, 1.366, 12.061], [8.548, 8.969, 6.178], [0.393, 4.509, 6.915], [10.403, 9.544, 15.305], [6.854, 7.806, 7.652], [10.115, 5.268, 9.278], [3.946, 1.064, 9.624], [4.406, 8.22, 12.067], [9.142, 8.653, 8.749], [6.147, 5.694, 6.379], [2.276, 0.732, 5.949], [8.913, 0.657, 7.716], [1.364, 4.452, 11.158], [10.33, 0.14, 5.571], [0.928, 0.946, 12.44], [8.212, 4.478, 7.622], [10.234, 10.508, 11.865], [4.796, 1.503, 5.799], [9.209, 4.016, 11.383], [2.027, 4.667, 6.869], [3.04, 6.773, 10.379], [8.753, 0.367, 12.496], [5.158, 2.075, 10.022], [0.05, 9.358, 9.169], [5.31, 3.686, 9.803], [3.516, 0.224, 12.591], [6.099, 10.291, 12.235], [1.914, 7.628, 12.477], [6.69, 4.342, 7.079], [7.545, 0.778, 5.455], [4.416, 7.71, 6.184], [2.776, 3.269, 6.459], [7.347, 0.616, 11.646], [5.593, 3.934, 8.222], [2.401, 5.958, 5.901], [9.656, 5.201, 7.73], [9.346, 6.672, 7.12], [7.255, 2.213, 11.858], [8.824, 0.057, 6.184], [2.892, 4.261, 11.698], [0.568, 7.786, 11.618], [0.846, 8.276, 10.082], [1.202, 10.078, 6.276], [2.55, 5.073, 8.357], [4.798, 6.534, 8.501], [10.212, 6.426, 11.62], [3.933, 4.222, 10.438], [6.364, 1.635, 6.212], [6.613, 4.298, 10.554], [6.475, 1.238, 7.794], [7.867, 3.314, 10.841], [3.366, 1.736, 6.566], [7.773, 1.135, 8.778], [0.888, 9.844, 7.867], [3.31, 7.039, 11.942], [8.456, 7.984, 7.444], [6.737, 3.186, 5.967], [3.439, 5.537, 12.576], [7.481, 0.193, 10.073], [1.851, 8.677, 5.683], [5.413, 3.778, 18.973], [5.128, 2.478, 22.625], [6.936, 0.975, 15.528], [6.796, 0.939, 17.511], [1.391, 10.739, 18.622], [3.376, 1.33, 23.049], [2.296, 8.876, 15.1], [1.371, 9.133, 17.365], [3.374, 10.396, 21.522], [6.88, 10.394, 21.52], [10.302, 8.981, 12.356], [5.127, 3.731, 21.043], [4.074, 7.948, 16.99], [6.879, 9.021, 22.99], [10.378, 9.02, 23.001], [8.638, 8.983, 21.038], [6.897, 10.28, 19.366], [3.375, 6.582, 23.05], [6.906, 7.126, 15.864], [5.127, 1.007, 21.234], [10.375, 5.14, 21.526], [8.627, 6.259, 21.23], [6.878, 1.329, 23.048], [5.269, 10.109, 17.328], [8.479, 9.019, 18.886], [5.127, 7.729, 22.622], [3.528, 6.19, 17.808], [1.619, 8.983, 21.038], [8.63, 3.733, 21.041], [9.702, 1.843, 15.064], [6.67, 7.821, 18.797], [2.646, 1.992, 18.315], [1.626, 1.01, 21.233], [3.374, 5.142, 21.528], [5.126, 6.256, 21.235], [1.536, 3.74, 18.846], [6.998, 4.978, 19.418], [6.879, 3.771, 22.996], [3.459, 4.529, 19.322], [8.629, 1.01, 21.23], [10.282, 4.946, 19.28], [9.084, 7.265, 18.039], [1.626, 3.732, 21.046], [3.373, 9.022, 22.99], [6.877, 6.581, 23.049], [8.629, 2.477, 22.624], [6.877, 5.143, 21.525], [7.11, 6.271, 17.632], [5.128, 8.981, 21.038], [10.6, 2.381, 19.268], [5.32, 5.252, 17.532], [8.553, 10.463, 15.102], [6.564, 6.787, 13.369], [8.286, 9.97, 17.107], [10.191, 10.099, 19.392], [8.629, 7.729, 22.621], [3.374, 1.045, 16.049], [10.373, 3.769, 23.0], [10.253, 5.85, 17.275], [4.113, 9.523, 15.776], [1.624, 7.73, 22.623], [1.646, 5.585, 17.811], [10.374, 6.577, 23.05], [10.377, 10.391, 21.524], [10.377, 1.326, 23.051], [1.625, 6.257, 21.234], [4.839, 8.863, 18.94], [6.973, 2.47, 18.956], [3.733, 7.24, 19.368], [8.817, 3.421, 18.958], [3.377, 3.772, 23.001], [1.626, 2.476, 22.628], [10.124, 2.179, 16.479], [0.547, 7.224, 15.956], [8.808, 2.09, 17.339], [7.83, 8.809, 14.302], [6.685, 7.768, 14.443], [0.611, 1.119, 16.952], [8.498, 4.809, 17.302], [4.975, 2.306, 17.514], [0.999, 8.703, 15.906], [10.736, 3.586, 16.795], [3.063, 3.615, 16.56], [3.495, 2.247, 16.974], [3.281, 10.165, 19.363], [5.405, 8.702, 14.604]]}, "run_times": ["melt and quench of 2 cells with the learned potential PET-MAD, 64 runs (158 atoms): 2,179 to 6,415 s each on 4 vCPUs (AMD EPYC, Intel Xeon).", "r²SCAN relaxation, 128 runs (158 atoms): 103 to 735 s each on 16 vCPUs (AMD EPYC, Intel Xeon).", "HSE06 single point, 4 runs (158 atoms): 361 to 470 s each on 16 vCPUs (AMD EPYC)."]}